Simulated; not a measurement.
{"material": "amorphous Hf₅₈La₃₀Si₁₂ oxynitride with 42% N", "family": "amorphous high-κ oxides", "design": {"base": "Hf", "second": "La", "second_percent": 30, "third": "Si", "third_percent": 12, "fourth": null, "fourth_percent": 0, "nitrogen": 42}, "nominal_atomic_percent": {"Hf": 22.93, "La": 11.86, "N": 25.39, "O": 35.07, "Si": 4.75}, "method": "One cell of this glass, which learned potentials quenched from the melt and DFT then relaxed. One cell's values scatter about the glass's. Springs kept the hot anions from pairing. So fast a quench leaves more disorder than a real glass has, and the composition may really crystallise or unmix. VASP then calculated the cells in r²SCAN+rVV10 at one k-point, without spin. A cell counts as relaxed if no force is over 0.15 eV/Å. A learned potential proposes how the ions follow a strain or a field, and directions in which it slides are pinned. That can leave one cell's modulus a fifth too high. The moduli are Voigt's averages, an upper bound. Neighbours are counted within 1.32 times the cation's usual distance to its three nearest anions, and their means are over the cations. The mean bond length averages each kind of bond's median. The formation energy is from the elements' crystals and molecules, whose runs had their own cutoff and k-meshes, with no correction. The electrons' responses are plain r²SCAN's. The spectrum is of independent electrons on a finer mesh, with the empty bands raised by HSE06's shift. Tauc's line is fitted where α is 30,000 to 200,000 per cm, and no gap is given where it ends well below the cells' lowest transitions. The index is at 633 nm, from ε∞ in a finite field, with that spectrum's dispersion.", "check_against_measurements": {"summary": "Against measurements on dense films and bulk glasses of oxides and oxynitrides, this method's mean error, and its root-mean-square error in a change, were: density 1% low and 5% (45 cases); Young's modulus 18% low and 21% (29 cases); index 1% high and 3% (34 cases); dielectric constant κ 3% low and 37% (76 cases); Tauc gap 13% low and 23% (31 cases, and 1 with no value). Over amorphous materials of all sorts, they were 1% high and 2% for 50 bond lengths, and 1% high and 13% for 53 coordination numbers. No formation energy or thermal conductivity was compared.", "properties": {"density": {"bar": "met", "least_change_taken_as_resolved": "12%"}, "Young's modulus": {"bar": "missed, with an error in a change of 21% (23% among films), against a bar of 11% and 64% for predicting no change", "least_change_taken_as_resolved": "26%"}, "refractive index": {"bar": "missed, with an error in a change of 4.1% among films, against a bar of 3.5% and 19% for predicting no change", "least_change_taken_as_resolved": "7%"}, "dielectric constant κ": {"bar": "missed, with an error in a change of 37% (45% among films), against a bar of 15% and 90% for predicting no change", "least_change_taken_as_resolved": "57%"}, "Tauc gap": {"bar": "missed, with an error in a change of 23%, against a bar of 9% and 39% for predicting no change", "least_change_taken_as_resolved": "26%"}, "mean bond length": {"bar": "missed, with an error in a change of 2.7% among films, against a bar of 2% and 22% for predicting no change", "least_change_taken_as_resolved": "4%"}, "mean coordination number": {"bar": "missed, with an error in a change of 13% (15% among films), against a bar of 10% and 69% for predicting no change", "least_change_taken_as_resolved": "17%"}}}, "known_limit": "In the comparison with measurements, five of nine films with much La or Zr had a calculated κ of 1.6 to 1.8 times the measured one, though two of LaLuO₃ had a third too little. So a rise in κ that comes from adding either may not be real.", "atoms_in_the_cell": {"Hf": 22, "La": 12, "N": 24, "O": 34, "Si": 4}, "density_g_per_cm3": 7.773, "youngs_modulus_gpa": 114.952, "mean_coordination": 5.868, "mean_bond_length_angstrom": 2.238, "formation_energy_ev_per_atom": -2.78, "static_dielectric_constant": 22.934, "refractive_index": 2.284, "tauc_gap_ev": 3.5, "bulk_modulus_gpa": 111.831, "shear_modulus_gpa": 43.258, "electronic_dielectric_constant": 4.934, "hse06_gap_between_levels_at_gamma_ev": 3.194, "failures": [], "structure_from_the_learned_potential": {"cubic_cell_side_angstrom": 11.203, "positions_angstrom": {"Hf": [[2.751, 1.29, 4.668], [7.621, 7.903, 10.185], [6.832, 8.339, 2.455], [3.629, 2.781, 1.862], [10.163, 5.494, 4.948], [1.148, 2.387, 10.838], [4.04, 6.64, 3.016], [5.003, 5.982, 8.848], [0.829, 10.813, 9.242], [9.761, 1.32, 4.625], [4.132, 10.29, 3.044], [0.266, 7.928, 10.449], [3.619, 10.352, 6.89], [8.326, 1.606, 9.935], [6.358, 1.26, 2.092], [2.412, 7.564, 8.146], [9.151, 2.603, 2.012], [0.913, 9.939, 5.406], [6.869, 4.503, 3.547], [2.187, 5.259, 10.161], [0.707, 4.751, 7.576], [6.019, 9.926, 8.523]], "La": [[6.22, 1.416, 5.425], [10.029, 7.614, 7.6], [9.975, 4.942, 10.399], [4.297, 1.924, 9.514], [5.995, 7.78, 5.941], [9.012, 10.806, 7.555], [0.658, 10.943, 2.004], [6.435, 4.246, 0.118], [3.671, 4.588, 5.859], [7.741, 4.206, 7.131], [3.818, 9.006, 10.979], [1.086, 4.67, 2.324]], "N": [[3.593, 6.79, 10.16], [2.318, 3.179, 4.086], [2.866, 5.402, 7.934], [6.202, 6.434, 3.162], [9.878, 5.25, 7.143], [4.403, 1.145, 3.386], [7.843, 1.738, 0.68], [10.557, 3.27, 4.209], [7.734, 1.933, 3.57], [1.995, 1.508, 9.121], [9.912, 10.315, 5.478], [6.66, 6.2, 10.077], [4.376, 8.423, 7.669], [1.434, 11.059, 7.165], [3.557, 1.432, 6.6], [7.637, 8.717, 8.111], [11.171, 8.934, 3.711], [1.087, 2.762, 6.63], [1.848, 9.083, 9.68], [3.008, 10.183, 4.804], [2.897, 3.571, 11.167], [0.587, 3.916, 9.485], [0.947, 5.125, 5.419], [0.669, 6.608, 8.854]], "O": [[0.272, 8.479, 1.211], [9.939, 0.832, 2.679], [8.184, 4.401, 1.902], [7.936, 8.145, 0.951], [6.076, 9.289, 10.406], [6.18, 10.437, 2.521], [5.309, 4.007, 9.16], [1.272, 8.374, 6.653], [10.487, 9.464, 9.128], [5.688, 10.469, 6.422], [0.775, 0.645, 4.439], [1.999, 7.154, 2.739], [2.933, 10.363, 1.564], [4.04, 6.717, 4.96], [3.54, 4.851, 2.349], [8.169, 3.5, 9.522], [6.996, 0.579, 8.84], [9.597, 7.484, 5.306], [1.815, 1.91, 1.664], [5.701, 3.353, 2.246], [4.896, 1.645, 0.593], [0.771, 6.03, 0.26], [4.203, 10.867, 8.855], [8.493, 1.621, 6.266], [10.738, 6.352, 2.998], [5.852, 3.684, 5.22], [9.538, 7.229, 10.08], [8.237, 4.887, 4.944], [5.988, 5.855, 7.032], [4.683, 8.405, 2.169], [9.984, 0.968, 9.141], [8.119, 8.922, 3.864], [10.705, 3.255, 0.808], [0.491, 0.397, 11.059]], "Si": [[1.941, 1.514, 7.412], [0.452, 7.698, 2.656], [9.627, 8.935, 4.488], [0.888, 3.432, 5.043]]}}, "structure_relaxed_by_dft": {"cubic_cell_side_angstrom": 11.205, "positions_angstrom": {"Hf": [[2.752, 1.301, 4.658], [7.613, 7.939, 10.232], [6.825, 8.355, 2.473], [3.637, 2.782, 1.842], [10.152, 5.502, 4.956], [1.144, 2.375, 10.851], [4.034, 6.643, 3.03], [5.074, 6.01, 8.85], [0.835, 10.818, 9.237], [9.754, 1.34, 4.629], [4.135, 10.304, 3.033], [0.271, 7.924, 10.428], [3.483, 10.167, 6.895], [8.277, 1.587, 9.936], [6.354, 1.262, 2.09], [2.492, 7.514, 8.199], [9.161, 2.613, 2.02], [0.907, 10.004, 5.375], [6.864, 4.459, 3.554], [2.216, 5.222, 10.171], [0.69, 4.769, 7.589], [5.965, 9.883, 8.481]], "La": [[6.168, 1.337, 5.457], [9.878, 7.57, 7.66], [9.957, 4.927, 10.418], [4.289, 1.903, 9.482], [6.04, 7.735, 5.896], [9.027, 10.806, 7.574], [0.648, 10.944, 1.992], [6.45, 4.229, 0.12], [3.68, 4.563, 5.869], [7.744, 4.132, 7.108], [3.817, 9.007, 10.995], [1.088, 4.674, 2.338]], "N": [[3.595, 6.776, 10.159], [2.316, 3.211, 4.107], [2.868, 5.362, 7.957], [6.186, 6.424, 3.177], [9.85, 5.24, 7.142], [4.428, 1.173, 3.367], [7.847, 1.768, 0.681], [10.561, 3.293, 4.195], [7.729, 1.974, 3.562], [1.982, 1.529, 9.114], [9.898, 10.328, 5.483], [6.672, 6.224, 10.119], [4.484, 8.321, 7.77], [1.371, 11.111, 7.153], [3.539, 1.465, 6.589], [7.653, 8.716, 8.143], [11.164, 8.938, 3.718], [1.031, 2.77, 6.635], [1.864, 9.087, 9.671], [2.963, 10.281, 4.721], [2.904, 3.546, 11.164], [0.58, 3.93, 9.506], [0.939, 5.148, 5.427], [0.64, 6.664, 8.774]], "O": [[0.272, 8.48, 1.204], [9.941, 0.833, 2.692], [8.185, 4.409, 1.898], [7.957, 8.218, 0.984], [6.066, 9.32, 10.401], [6.199, 10.443, 2.55], [5.342, 4.003, 9.127], [1.87, 8.649, 6.623], [10.514, 9.452, 9.098], [5.599, 10.333, 6.358], [0.749, 0.666, 4.453], [1.992, 7.154, 2.74], [2.932, 10.389, 1.548], [4.035, 6.719, 4.977], [3.528, 4.857, 2.344], [8.174, 3.483, 9.512], [6.954, 0.587, 8.782], [9.637, 7.497, 5.337], [1.809, 1.916, 1.691], [5.691, 3.353, 2.234], [4.919, 1.665, 0.551], [0.786, 6.043, 0.216], [4.15, 10.825, 8.787], [8.462, 1.625, 6.263], [10.727, 6.36, 2.996], [5.856, 3.636, 5.242], [9.527, 7.243, 10.129], [8.234, 4.902, 4.921], [6.051, 5.836, 7.034], [4.683, 8.41, 2.197], [9.955, 0.947, 9.196], [8.094, 8.884, 3.922], [10.724, 3.272, 0.828], [0.503, 0.395, 11.055]], "Si": [[1.928, 1.539, 7.399], [0.443, 7.703, 2.654], [9.623, 8.944, 4.508], [0.882, 3.451, 5.055]]}}, "run_times": ["melt and quench on the learned potential PET-MAD-S 1.6 (with VASP's single points, to correct its pressure), 6 runs (96 to 104 atoms): 5,795 to 8,417 s each on 4 vCPUs (AMD EPYC, Intel Xeon).", "r²SCAN+rVV10 relaxation in VASP, 6 runs (96 to 104 atoms): 819 to 3,067 s each on 16 vCPUs (AMD EPYC, Intel Xeon).", "r²SCAN response to a field in VASP, 4 runs (96 to 104 atoms): 1,480 to 3,577 s each on 16 vCPUs (AMD EPYC, Intel Xeon).", "r²SCAN+rVV10 force constants in VASP, 4 runs (96 to 104 atoms): 920 to 1,111 s each on 16 vCPUs (AMD EPYC).", "r²SCAN+rVV10 elastic constants in VASP, 6 runs (96 to 104 atoms): 1,255 to 3,254 s each on 16 vCPUs (AMD EPYC, Intel Xeon).", "HSE06 levels in VASP, 4 runs (96 to 104 atoms): 334 to 510 s each on 16 vCPUs (AMD EPYC, Intel Xeon).", "r²SCAN optical spectrum in VASP, 4 runs (96 to 104 atoms): 819 to 1,227 s each on 16 vCPUs (AMD EPYC, Intel Xeon)."]}